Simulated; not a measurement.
{"formula": "Mg3MoO6", "space_group": "R3", "property": "Pockels effect", "method": {"name": "r²SCAN perturbation theory for χ⁽²⁾, the Raman tensors, the Born charges and the vibrations at Γ, in a clamped cell at 0 K and at low optical frequency", "program": "The DFT code, with our own scripts for combining those by Veithen, Gonze and Ghosez's formula", "known_error": "In our tests on ten bulk crystals with gaps over 1.5 eV in r²SCAN, a main entry was typically 16% from the measured one and 0.6 to 1.3 times it, but three or four times off against films of AlN and GaN, and other entries were rougher."}, "notes": ["r is in Voigt's notation, with x along a and z along c. Symmetry gives the entries that aren't listed, and all change sign in the inverted crystal.", "Each largest value is over all polarisations of the light and directions of the field. The field's sense, which isn't given, is the one that makes r positive, and its parts' signs follow that.", "A field E changes the refractive index n by −n³rE/2.", "The remaining notes are on the crystal's structure and ground state.", "The gap in r²SCAN is typically 20 to 30% too narrow, by our tests."], "structure": {"cell": {"a": 5.125, "c": 13.8}, "sites": [["Mg", "3a", 0, 0, 0], ["Mg", "3a", 0, 0, 0.2163], ["Mg", "3a", 0, 0, 0.505], ["Mo", "3a", 0, 0, 0.7085], ["O", "9b", 0.034, 0.3337, 0.7737], ["O", "9b", 0.0453, 0.6736, 0.2799]], "relaxed_in": "r²SCAN", "starting_structure": "a calculated one from the Alexandria database"}, "values": {"largest_r_pm_per_V": 6.38, "largest_n3r_pm_per_V": 54.7, "largest_n3r_over_the_permittivity_along_the_field_pm_per_V": 2.87, "of_the_largest_r": {"light_polarised": "along c", "field": "along c", "electrons_part_pm_per_V": -1.44, "ions_part_pm_per_V": 7.82, "clamped_permittivity_along_the_field": 20.1, "vibrations_that_give_most": [{"frequency_cm-1": 243, "part_pm_per_V": 5.39, "kinetic_energy": "53% on Mg and 46% on O"}, {"frequency_cm-1": 203, "part_pm_per_V": 1.37, "kinetic_energy": "69% on Mg and 26% on Mo"}]}, "of_the_largest_n3r_over_the_permittivity": {"light_polarised": "at θ = 35° from z and φ = 33° from x", "field": "at θ = 41° from z and φ = 49° from x", "refractive_index": 2.054, "r_pm_per_V": 6.03, "electrons_part_pm_per_V": -0.32, "ions_part_pm_per_V": 6.35, "clamped_permittivity_along_the_field": 18.2, "vibrations_that_give_most": [{"frequency_cm-1": 243, "part_pm_per_V": 3.22, "kinetic_energy": "53% on Mg and 46% on O"}, {"frequency_cm-1": 203, "part_pm_per_V": 0.83, "kinetic_energy": "69% on Mg and 26% on Mo"}]}, "r_pm_per_V": {"r33": 6.38, "r13": 3.64, "r51": 2.76, "r41": -0.79, "r22": -0.57, "r11": -0.28}, "electrons_parts_pm_per_V": {"r33": -1.44, "r13": 0.47, "r51": 0.48, "r41": 0.0, "r22": 0.11, "r11": -0.27}, "ions_parts_pm_per_V": {"r33": 7.82, "r13": 3.17, "r51": 2.28, "r41": -0.79, "r22": -0.68, "r11": -0.01}, "refractive_indices_for_light_polarised": {"across c": 2.07, "along c": 2.046}}, "ground_state": {"method": "r²SCAN", "program": "dft", "energy_above_hull_meV_per_atom": 44, "magnetic_order": "none"}, "notes_on_the_results": {"notes": ["The electrons' response keeps r²SCAN's own gap, which is about 2.9 eV on its k-mesh, though a mesh can miss the band edges. The cell is clamped, as above its acoustic resonances, so the part that a piezoelectric strain adds is left out.", "The product n³r is largest for about the same light and field as r."]}, "run_times": {"this_property": ["r²SCAN DFPT Raman tensors and χ⁽²⁾ with their ground state (10 atoms, 5×5×5 k-mesh, further k-points of its own for the field's response): 27 s on 16 vCPUs (AMD EPYC).", "r²SCAN DFPT Γ-point phonons, permittivity and Born charges with their ground state (10 atoms, 162 k-points, further k-points of its own for the field's response): 64 s on 4 vCPUs (Intel Xeon Platinum 8259CL).", "Together these used 11 vCPU-minutes."]}}